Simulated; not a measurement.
{"step": "AlH(N(CH3)2)2* → Al(N(CH3)2)2* + H*", "face": "RhAl(110)", "about": "Part of a network of reactions for the thermal atomic layer deposition of RhAl on itself. The slab was cut from the crystal at rev-vdW-DF2's lattice (a = 2.990 Å), and is 6.4 Å thick, with its lowest 50% of atoms held and Al and Rh outermost. In rev-vdW-DF2 it had the lowest surface energy of 8 endings of 5 low-index faces that aren't polar, each in its smallest cell, at chemical potentials midway between those of the film's equilibria with its two neighbouring solids. In rev-vdW-DF2's tests of this slab with Cl, CO and an adatom, a finer k-mesh than the energies' moved an energy of adsorption by up to 0.04 eV (2.3%), a wider cell (where the site was the same) by 0.009 eV (0.5%), and more held layers by 0.06 eV (3.7%), where the percentages are of those energies' mean size.", "method": "Plane-wave PAW DFT in our DFT code. rev-vdW-DF2 made the structures and vibrations, from starts that learned potentials proposed, and r²SCAN+rVV10, optB88-vdW and RPBE are single points on those structures. optB88-vdW is close kin to rev-vdW-DF2, so their agreement shows little, and RPBE has no dispersion, so it binds large fragments too weakly. A star marks what is adsorbed. Each fragment is alone in its cell on a clean face, where a film that grows is crowded and rough. Energies are electronic, with no zero-point energy unless they say so. The slab is Al32Rh32, with its lowest 32 atoms held, in a cell of 1.01 nm² by 25 Å, with a dipole correction. Its k-mesh is 2×2 shifted for structures and 3×3 for energies, which are extrapolated from a Gaussian smearing of 0.2 eV. Each energy had a search for lower electronic states. rev-vdW-DF2's also tested for a magnet, and the other methods have spin only where it found one. Wavenumbers are with the slab held still, so by the reduced mass the stretch of a bond to one of its atoms is too low, by up to about half where that atom is much the lighter. Reactants and products are each at their lowest found, and apart, from runs that aren't among those timed here. Free molecules and solids were relaxed in rev-vdW-DF2 too, in cells and meshes of their own, and each method has one cutoff for them and the slab. Atoms count as bonded within 1.22 times the sum of their covalent radii plus 0.1 Å, and hollows of different stacking aren't told apart.", "search": "The learned potential PET-MAD began 18 scans and 40 guesses with the bonds half made, and refined the lowest, which it also tried at 24 other places. Another learned potential climbed from 32 copies of the lowest tops. DFT tried 2 of the lowest paths, and a lower one may exist. Moves between sites and conformers are taken to be faster than the step. One calculator jumped between all these structures, which is the likely cause of any warning on its trajectory's energy.", "known_errors": ["Against 15 barriers of small molecules on Ru, Rh, Ir and NiAl, derived from measurements (three are those of functionals that match molecular beams, one of them RPBE), the mean absolute error was 0.41 eV (46% of the mean size) in rev-vdW-DF2, 0.50 (55%) in r²SCAN+rVV10, 0.35 (39%) in optB88-vdW and 0.16 (18%) in RPBE. On average rev-vdW-DF2 put the 7 from the gas 0.56 eV (77%) too low, the 5 splittings on the surface 0.29 eV (31%) too low and the 3 recombinations 0.28 eV (22%) too high. In rev-vdW-DF2, 29 differences between them of over 0.2 eV (0.87 on average) were 58% off, and 86% had the right sign. So rev-vdW-DF2 missed our pass mark (0.2 eV and 25%, with differences under 50% off and 85% right in sign). RPBE met it. Trends between faces are barely tested. No measured case had a halogen, a precursor or a large ligand, or was on Mo or a silicide.", "In all 26 whole reactions that were checked against tabulated enthalpies (of metal halides, carbonyls and RuO₄), all four methods put the way from the gaseous precursor to the film too far uphill, by a mean 1.6 to 1.9 eV a molecule (47% to 57% of the mean size). Their spread doesn't show this error, and how it's shared among the steps is unknown.", "A random 162 steps were searched again on PET-MAD alone, about three times as hard and from another seed. In rev-vdW-DF2 its top was over 0.1 eV lower (about 14% of a typical barrier) in 24, and that much higher in 11. Only 10 of the lower ones were converged saddles that lead to the products, and those were at most 0.5 eV lower.", "As a test of the program alone, VASP made r²SCAN+rVV10 single points on the same structures for 1099 steps of smaller fragments without spin. Its barriers differed from our DFT code's by a mean 0.004 eV (0.6% of their mean size), and by at most 0.03."], "outcome": "The top is a saddle that was converged on DFT's forces, with a negative curvature along its mode. DFT relaxations from its two sides gave the structures before and after it. Those could stop at 0.05 eV/Å, so either may be a shelf and no true minimum.", "top_above_the_reactants_eV": {"rev-vdW-DF2": 0.22, "r²SCAN+rVV10": 0.2, "optB88-vdW": 0.24, "RPBE": 0.02, "range": "0.22 eV, 129% of their mean size (0.04 eV without RPBE)"}, "top_above_the_free_molecule_eV": {"rev-vdW-DF2": -3.14, "r²SCAN+rVV10": -3.5, "optB88-vdW": -3.1, "RPBE": -1.84, "range": "1.66 eV, 57% of their mean size (0.40 eV without RPBE)", "signs": "agree"}, "reaction_energy_eV": {"rev-vdW-DF2": 0.09, "r²SCAN+rVV10": 0.12, "optB88-vdW": 0.11, "RPBE": 0.06, "range": "0.06 eV, of values near zero (0.03 eV without RPBE)", "signs": "agree"}, "rates": {"about": "By transition-state theory, at kT/h over the highest in free energy of the top and the two sides, with no tunnelling, diffusion or count of equivalent paths. Where two fragments meet, a constant is per site, and is to be multiplied by both coverages. The adsorbate's atoms vibrate harmonically on a rigid slab, with imaginary modes and those under 50 cm⁻¹ raised to that, which understates the entropy of what is loosely bound.", "°C": [200, 300, 400], "forward": {"rev-vdW-DF2_zero_point_change_to_the_top_eV": -0.09, "rev-vdW-DF2_prefactor_over_the_top_at_300_°C_per_s": "1.6e+14", "log10_rate_constant_per_s": {"rev-vdW-DF2": [12.7, 13.0, 13.1], "r²SCAN+rVV10": [12.4, 12.7, 12.9], "optB88-vdW": [12.4, 12.8, 13.0], "RPBE": [13.0, 13.1, 13.1], "range": [0.6, 0.4, 0.2], "range_without_RPBE": [0.3, 0.3, 0.2]}}, "backward": {"rev-vdW-DF2_zero_point_change_to_the_top_eV": -0.04, "rev-vdW-DF2_prefactor_over_the_top_at_300_°C_per_s": "8.6e+13", "log10_rate_constant_per_s": {"rev-vdW-DF2": [12.9, 13.1, 13.1], "r²SCAN+rVV10": [13.0, 13.1, 13.1], "optB88-vdW": [12.9, 13.1, 13.1], "RPBE": [12.9, 12.9, 13.0], "range": [0.1, 0.2, 0.1], "range_without_RPBE": [0.1, 0.0, 0.0]}}, "from_the_gas": {"about": "Of an ideal gas that is trapped at every collision, and then either leaves or takes this step, on 15 sites a nm².", "collisions_per_site_and_s_at_10_Pa": [7500.0, 6800.0, 6300.0], "log10_chance_per_collision": {"rev-vdW-DF2": [0.0, 0.0, 0.0], "r²SCAN+rVV10": [0.0, 0.0, 0.0], "optB88-vdW": [0.0, 0.0, 0.0], "RPBE": [0.0, 0.0, 0.0], "range": [0.0, 0.0, 0.0], "range_without_RPBE": [0.0, 0.0, 0.0]}}}, "in_rev-vdW-DF2": {"apart": {"AlH(N(CH3)2)2*": "Al to 2 Al and 2 Rh; N to 1 Al (×2); H to 1 Rh", "Al(N(CH3)2)2*": "Al to 2 Al and 2 Rh; N to 1 Al (×2)", "H*": "H to 1 Al and 2 Rh"}, "along_the_path": {"before": {"eV_against_the_top_on_the_structures_mesh": -0.06, "parting_Al1–H20_Å": 1.99, "bonded": "Al to 2 Al and 2 Rh; N to 1 Al; H to 1 Rh"}, "top": {"eV_against_the_top_on_the_structures_mesh": 0.0, "parting_Al1–H20_Å": 2.58, "bonded": "Al to 2 Al and 2 Rh; N to 1 Al; H to 1 Rh"}, "after": {"eV_against_the_top_on_the_structures_mesh": -0.08, "parting_Al1–H20_Å": 3.23, "bonded": "Al to 2 Al and 2 Rh; N to 1 Al; H to 2 Rh"}}, "at_the_top": {"bonds_to_the_slab_Å": {"Al1–Rh(s)": [2.54, 2.57], "Al1–Al(s)": [2.74, 3.02], "N6–Al(s)": [2.07], "H20–Rh(s)": [1.65]}, "own_bonds_Å": {"Al1–N6": 1.95, "C2–N6": 1.48, "N6–C7": 1.48, "Al1–N15": 1.81, "C11–N15": 1.45, "N15–C16": 1.45}, "bader_charge_e": 0.23, "bader_charges_e": {"Al1": 2.09, "C2": 0.3, "N6": -1.48, "C7": 0.29, "C11": 0.34, "N15": -1.39, "C16": 0.36}, "work_function_eV": {"clean": 5.05, "with_it": 4.23}, "d_band_centre_of_the_bonded_atoms_when_clean_eV": -1.61, "largest_move_of_a_slab_atom_Å": 0.35, "wavenumbers_cm-1": "354i 38 48 71 88 107 130 162 177 190 201 210 227 243 256 264 287 305 366 385 449 509 624 889 966 1015 1046 1071 1075 1089 1116 1133 1151 1200 1243 1380 1391 1404 1407 1415 1417 1422 1434 1436 1442 1447 1463 1698 2846 2859 2876 2886 2887 2897 2942 2947 2952 2982 3000 3028", "structure_Å": "Al1 0.00 0.00 1.99; C2 -1.38 2.36 3.08; H3 -1.24 2.19 4.16; H4 -0.48 2.87 2.69; H5 -2.25 3.02 2.93; N6 -1.58 1.07 2.38; C7 -2.74 0.39 3.00; H8 -2.84 -0.64 2.63; H9 -3.68 0.93 2.77; H10 -2.63 0.35 4.10; C11 2.19 -1.12 3.50; H12 2.65 -1.09 2.50; H13 2.15 -2.18 3.82; H14 2.87 -0.58 4.19; N15 0.87 -0.51 3.49; C16 0.30 -0.48 4.82; H17 0.20 -1.50 5.25; H18 -0.70 -0.02 4.82; H19 0.94 0.10 5.52; H20 1.13 2.20 1.25; Al(s) -1.80 1.24 0.33; Al(s) 1.79 -1.30 -0.07; Rh(s) -0.79 -1.22 -0.13; Rh(s) 0.95 1.19 -0.05"}}, "notes": ["No barrier was sought between the gas and its adsorbed state.", "In RPBE the top lies below the reactants or the products, so the barrier is only the rise to the higher of those."], "run_times": ["a search for a fragment's poses with the learned potential PET-MAD (84 atoms): 482 s on 16 vCPUs (AMD EPYC).", "a search for a step's saddles with the learned potential PET-MAD (84 atoms): 368 s on 16 vCPUs (AMD EPYC).", "rev-vdW-DF2 search for a saddle and its ends in our DFT code, with the learned potential PET-MAD choosing the steps (84 atoms): 294 s on 16 vCPUs (AMD EPYC).", "rev-vdW-DF2 relaxation of a slab in our DFT code (64 atoms): 21 s on 16 vCPUs (AMD EPYC).", "rev-vdW-DF2 single point on a slab in our DFT code, with a search for lower electronic states, 3 runs (64 to 84 atoms): 12 to 267 s each on 16 vCPUs (AMD EPYC, Intel Xeon).", "r²SCAN+rVV10 single point on a slab in our DFT code, with a search for lower electronic states, 2 runs (64 to 84 atoms): 72 to 100 s each on 16 vCPUs (AMD EPYC).", "optB88-vdW single point on a slab in our DFT code, with a search for lower electronic states, 2 runs (64 to 84 atoms): 21 to 32 s each on 16 vCPUs (AMD EPYC).", "RPBE single point on a slab in our DFT code, with a search for lower electronic states, 2 runs (64 to 84 atoms): 18 to 40 s each on 16 vCPUs (AMD EPYC, Intel Xeon).", "searches for saddles and their ends with a learned potential, and not DFT (84 atoms): 6 s on one shared H100.", "rev-vdW-DF2 force constants of an adsorbate by finite differences in our DFT code, 4 runs (84 atoms): 283 to 677 s each on 16 vCPUs (AMD EPYC, Intel Xeon)."]}